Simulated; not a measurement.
{"formula": "Cs8Sb2S", "space_group": "Immm", "property": "Mössbauer parameters", "of": {"nucleus": "121Sb"}, "method": {"name": "r²SCAN+rVV10", "program": "dft", "known_error": "In our tests its isomer shifts missed 16 measured ones by 0.5 mm/s on average, and its quadrupole couplings missed 83 measured ones of various elements, three of them Sb's, by 10% in the median."}, "notes": ["The parameters are for atoms at rest. Velocities are for the γ ray of 37.13 keV. The coupling is eQVzz, for the ground level's tabulated quadrupole moment Q of −543 mb (Stone, IAEA, INDC(NDS)-0833, 2021).", "The isomer shift is against InSb, from the density at the nucleus by a straight line that is fitted to the measured shifts of 16 sites. In our tests that line put InSb itself at +0.47 mm/s, and not at zero. How well it ranks similar crystals hasn't been tested.", "Spin–orbit coupling is left out, which can move the gradients at and beside Sb. In our tests it moved some heavy elements' by next to nothing, and Bi's in Bi₂Se₃ by over half.", "Where the asymmetry is near 1, the signs and Vzz's axis say little.", "The remaining notes are on the crystal's structure and ground state.", "Without spin–orbit coupling, a narrow gap in r²SCAN+rVV10 of a compound of Sb, Te, Hg or Tl can be too wide as well as too narrow."], "values": {"sites": {"Sb": {"isomer_shift_mm_per_s": 0.89, "quadrupole_coupling_mm_per_s": 2.25, "Vzz_1e21_V_per_m2": -5.13, "asymmetry": 0.89, "Vzz_axis": "along a"}}}, "structure": {"cell": {"a": 6.321, "b": 8.495, "c": 19.109}, "sites": [["Cs", "4g", 0, 0.2465, 0], ["Cs", "4i", 0, 0, 0.1965], ["Cs", "8l", 0, 0.2498, 0.3603], ["Sb", "4j", 0.5, 0, 0.3234], ["S", "2b", 0, 0.5, 0.5]], "relaxed_in": "r²SCAN+rVV10", "starting_structure": "a calculated one from the Alexandria database"}, "ground_state": {"method": "r²SCAN+rVV10", "program": "dft", "energy_above_hull_meV_per_atom": 21, "magnetic_order": "none"}, "notes_on_the_results": {"notes": ["By Löwdin's projections, Sb's valence shell holds 1.60 s and 3.89 p electrons, of which the p orbital along the axis of Vzz holds 1.30 electrons, and the two across it 1.29 each on average. These counts move charge from anions to cations, so they compare only between sites with like neighbours, and to about 0.03 electron. In our tests an imbalance of under 0.2 electron followed the gradient poorly. In a few test crystals an s electron was worth about −19 mm/s of shift, and a p electron +1.", "The remaining notes are on the crystal's structure and ground state.", "The crystal's relaxation began in space group C2/m with 11 atoms in the primitive cell, and ended within 0.03 Å of the higher symmetry of space group Immm."]}, "run_times": {"this_property": ["r²SCAN+rVV10 single point with electric field gradients (11 atoms, 80 k-points): 14 s on 16 vCPUs (Intel Xeon).", "r²SCAN+rVV10 single point (11 atoms, 80 k-points): 15 s on 16 vCPUs (Intel Xeon).", "Together these used 7.7 vCPU-minutes."]}}